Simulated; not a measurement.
{"material": "amorphous Si₇₆Na₂₄ oxide", "family": "silicate glasses and oxynitrides", "design": {"base": "Si", "second": "Na", "second_percent": 24, "third": null, "third_percent": 0, "fourth": null, "fourth_percent": 0, "nitrogen": 0}, "nominal_atomic_percent": {"Na": 9.09, "O": 62.12, "Si": 28.79}, "method": "One cell of this glass, which learned potentials quenched from the melt and DFT then relaxed. One cell's values scatter about the glass's. Springs kept the hot anions from pairing. So fast a quench leaves more disorder than a real glass has, and the composition may really crystallise or unmix. VASP then calculated the cells in r²SCAN+rVV10 at one k-point, without spin. A cell counts as relaxed if no force is over 0.15 eV/Å. A learned potential proposes how the ions follow a strain or a field, and directions in which it slides are pinned. That can leave one cell's modulus a fifth too high. The moduli are Voigt's averages, an upper bound. Neighbours are counted within 1.32 times the cation's usual distance to its three nearest anions, and their means are over the cations. The mean bond length averages each kind of bond's median. The formation energy is from the elements' crystals and molecules, whose runs had their own cutoff and k-meshes, with no correction. The electrons' responses are plain r²SCAN's. The spectrum is of independent electrons on a finer mesh, with the empty bands raised by HSE06's shift. Tauc's line is fitted where α is 30,000 to 200,000 per cm, and no gap is given where it ends well below the cells' lowest transitions. The index is at 633 nm, from ε∞ in a finite field, with that spectrum's dispersion.", "check_against_measurements": {"summary": "Against measurements on dense films and bulk glasses of oxides and oxynitrides, this method's mean error, and its root-mean-square error in a change, were: density 1% low and 5% (45 cases); Young's modulus 18% low and 21% (29 cases); index 1% high and 3% (34 cases); dielectric constant κ 3% low and 37% (76 cases); Tauc gap 13% low and 23% (31 cases, and 1 with no value). Over amorphous materials of all sorts, they were 1% high and 2% for 50 bond lengths, and 1% high and 13% for 53 coordination numbers. No formation energy or thermal conductivity was compared.", "properties": {"density": {"bar": "met", "least_change_taken_as_resolved": "12%"}, "Young's modulus": {"bar": "missed, with an error in a change of 21% (23% among films), against a bar of 11% and 64% for predicting no change", "least_change_taken_as_resolved": "26%"}, "refractive index": {"bar": "missed, with an error in a change of 4.1% among films, against a bar of 3.5% and 19% for predicting no change", "least_change_taken_as_resolved": "7%"}, "dielectric constant κ": {"bar": "missed, with an error in a change of 37% (45% among films), against a bar of 15% and 90% for predicting no change", "least_change_taken_as_resolved": "45%"}, "Tauc gap": {"bar": "missed, with an error in a change of 23%, against a bar of 9% and 39% for predicting no change", "least_change_taken_as_resolved": "26%"}, "mean bond length": {"bar": "missed, with an error in a change of 2.7% among films, against a bar of 2% and 22% for predicting no change", "least_change_taken_as_resolved": "4%"}, "mean coordination number": {"bar": "missed, with an error in a change of 13% (15% among films), against a bar of 10% and 69% for predicting no change", "least_change_taken_as_resolved": "17%"}}}, "atoms_in_the_cell": {"Na": 8, "O": 62, "Si": 29}, "density_g_per_cm3": 2.184, "youngs_modulus_gpa": 55.003, "mean_coordination": 4.216, "mean_bond_length_angstrom": 1.832, "formation_energy_ev_per_atom": -2.887, "static_dielectric_constant": 4.481, "refractive_index": 1.455, "tauc_gap_ev": 6.655, "bulk_modulus_gpa": 31.483, "shear_modulus_gpa": 22.751, "electronic_dielectric_constant": 2.092, "hse06_gap_between_levels_at_gamma_ev": 5.09, "failures": [], "structure_from_the_learned_potential": {"cubic_cell_side_angstrom": 11.481, "positions_angstrom": {"Na": [[5.5, 2.296, 6.281], [6.943, 8.441, 4.908], [9.702, 4.208, 9.053], [11.13, 9.25, 4.995], [6.535, 4.307, 8.578], [8.813, 2.32, 4.762], [6.111, 10.011, 1.524], [8.293, 1.603, 1.402]], "O": [[1.521, 5.715, 10.396], [5.506, 7.292, 2.515], [9.871, 0.807, 6.657], [11.138, 2.496, 5.264], [6.564, 5.052, 3.457], [10.047, 7.23, 6.504], [4.646, 5.135, 1.616], [7.684, 7.938, 7.238], [2.55, 1.717, 5.057], [4.546, 8.71, 4.366], [9.892, 9.821, 2.915], [1.073, 3.259, 9.871], [5.261, 2.772, 0.831], [9.38, 6.091, 11.122], [7.821, 4.088, 10.384], [0.474, 1.909, 7.676], [3.3, 6.045, 6.858], [7.161, 5.78, 0.987], [3.155, 8.734, 6.616], [7.319, 0.167, 6.895], [11.154, 7.582, 9.961], [1.929, 7.537, 8.569], [8.022, 6.241, 5.245], [8.475, 5.408, 7.763], [2.023, 0.61, 3.022], [1.701, 0.99, 0.539], [4.209, 0.499, 1.426], [0.43, 8.622, 1.943], [9.733, 8.581, 0.526], [8.974, 10.253, 5.254], [4.692, 1.068, 10.41], [3.542, 3.037, 2.816], [2.821, 7.833, 2.558], [2.837, 3.819, 0.331], [0.099, 0.904, 10.072], [8.579, 8.214, 9.734], [6.688, 0.462, 0.586], [0.727, 0.081, 5.582], [0.119, 5.728, 8.079], [2.506, 10.093, 1.42], [4.87, 0.287, 7.959], [4.785, 2.867, 8.352], [0.295, 4.33, 0.718], [8.765, 0.711, 3.373], [2.624, 1.269, 8.947], [1.663, 9.85, 3.98], [3.92, 3.843, 5.336], [9.155, 10.031, 7.868], [7.253, 3.552, 5.539], [11.073, 5.058, 5.476], [3.484, 10.995, 5.263], [6.694, 9.85, 8.728], [11.015, 10.858, 0.713], [1.083, 7.199, 6.097], [5.533, 9.816, 6.391], [7.27, 9.868, 3.303], [3.755, 6.195, 4.268], [9.122, 3.993, 1.179], [10.732, 3.747, 3.1], [10.733, 1.959, 0.978], [1.603, 4.045, 4.191], [5.698, 5.637, 5.952]], "Si": [[6.947, 5.001, 5.05], [4.261, 1.51, 8.928], [2.65, 0.213, 1.597], [9.711, 7.61, 10.723], [11.388, 1.284, 6.306], [1.477, 4.254, 11.087], [10.627, 3.515, 1.494], [2.095, 0.091, 4.585], [4.051, 3.661, 1.402], [8.594, 10.647, 3.611], [5.324, 1.185, 0.4], [0.123, 0.789, 0.219], [0.798, 6.637, 9.299], [0.053, 3.854, 4.497], [10.61, 9.499, 1.521], [1.136, 1.793, 9.153], [2.414, 7.389, 7.035], [4.118, 9.592, 5.648], [8.833, 11.056, 6.645], [4.14, 7.487, 3.39], [11.317, 6.244, 6.537], [8.528, 6.601, 6.771], [6.066, 10.804, 7.567], [1.845, 9.126, 2.539], [8.278, 4.951, 0.112], [6.034, 5.781, 2.124], [4.147, 5.417, 5.629], [8.042, 8.976, 8.44], [2.901, 3.076, 4.304]]}}, "structure_relaxed_by_dft": {"cubic_cell_side_angstrom": 11.481, "positions_angstrom": {"Na": [[5.511, 2.29, 6.264], [6.945, 8.433, 4.898], [9.692, 4.188, 9.046], [11.137, 9.238, 5.008], [6.54, 4.303, 8.58], [8.836, 2.294, 4.8], [6.091, 10.009, 1.529], [8.274, 1.62, 1.417]], "O": [[1.521, 5.715, 10.399], [5.51, 7.301, 2.507], [9.87, 0.806, 6.645], [11.146, 2.501, 5.273], [6.55, 5.061, 3.462], [10.043, 7.243, 6.51], [4.646, 5.143, 1.612], [7.674, 7.937, 7.237], [2.544, 1.719, 5.047], [4.558, 8.727, 4.353], [9.889, 9.828, 2.914], [1.067, 3.252, 9.881], [5.277, 2.775, 0.855], [9.378, 6.087, 11.116], [7.82, 4.07, 10.389], [0.468, 1.91, 7.682], [3.294, 6.035, 6.863], [7.167, 5.781, 0.989], [3.168, 8.722, 6.602], [7.325, 0.167, 6.893], [11.153, 7.582, 9.96], [1.93, 7.542, 8.568], [8.023, 6.243, 5.242], [8.481, 5.404, 7.758], [2.001, 0.613, 3.018], [1.695, 0.996, 0.535], [4.2, 0.516, 1.423], [0.428, 8.619, 1.947], [9.732, 8.577, 0.526], [8.977, 10.245, 5.251], [4.68, 1.11, 10.416], [3.527, 3.051, 2.813], [2.822, 7.832, 2.565], [2.852, 3.813, 0.317], [0.097, 0.892, 10.068], [8.578, 8.214, 9.733], [6.689, 0.455, 0.574], [0.73, 0.078, 5.59], [0.121, 5.728, 8.078], [2.506, 10.099, 1.427], [4.878, 0.291, 7.977], [4.781, 2.879, 8.328], [0.306, 4.319, 0.726], [8.753, 0.716, 3.383], [2.623, 1.268, 8.941], [1.666, 9.853, 3.984], [3.929, 3.843, 5.335], [9.163, 10.023, 7.86], [7.265, 3.54, 5.521], [11.054, 5.068, 5.472], [3.485, 11.002, 5.262], [6.701, 9.856, 8.731], [11.021, 10.852, 0.717], [1.08, 7.201, 6.094], [5.541, 9.824, 6.39], [7.261, 9.866, 3.303], [3.78, 6.209, 4.282], [9.128, 4.001, 1.185], [10.739, 3.731, 3.102], [10.722, 1.954, 0.973], [1.604, 4.06, 4.216], [5.711, 5.628, 5.968]], "Si": [[6.954, 4.997, 5.049], [4.259, 1.525, 8.924], [2.644, 0.221, 1.596], [9.71, 7.607, 10.721], [11.391, 1.286, 6.309], [1.484, 4.252, 11.089], [10.629, 3.511, 1.497], [2.091, 0.09, 4.584], [4.055, 3.665, 1.402], [8.59, 10.645, 3.611], [5.326, 1.191, 0.401], [0.117, 0.784, 0.217], [0.8, 6.639, 9.299], [0.05, 3.861, 4.503], [10.607, 9.495, 1.524], [1.134, 1.79, 9.156], [2.415, 7.388, 7.032], [4.126, 9.599, 5.643], [8.837, 11.051, 6.64], [4.149, 7.495, 3.391], [11.31, 6.249, 6.538], [8.527, 6.604, 6.769], [6.07, 10.811, 7.569], [1.845, 9.124, 2.541], [8.279, 4.946, 0.111], [6.035, 5.787, 2.121], [4.158, 5.416, 5.64], [8.044, 8.976, 8.438], [2.9, 3.085, 4.306]]}}, "run_times": ["melt and quench on the learned potential PET-MAD-S 1.6, 3 runs (102 atoms): 3,401 to 3,826 s each on 4 vCPUs (Intel Xeon).", "r²SCAN+rVV10 relaxation in VASP, 6 runs (96 to 102 atoms): 450 to 2,447 s each on 16 vCPUs (AMD EPYC, Intel Xeon).", "r²SCAN response to a field in VASP, 4 runs (99 to 102 atoms): 634 to 1,390 s each on 16 vCPUs (AMD EPYC, Intel Xeon).", "r²SCAN+rVV10 force constants in VASP, 4 runs (99 to 102 atoms): 796 to 1,262 s each on 16 vCPUs (AMD EPYC, Intel Xeon).", "r²SCAN+rVV10 elastic constants in VASP, 6 runs (96 to 102 atoms): 918 to 3,074 s each on 16 vCPUs (AMD EPYC, Intel Xeon).", "HSE06 levels in VASP, 4 runs (99 to 102 atoms): 138 to 212 s each on 16 vCPUs (AMD EPYC, Intel Xeon).", "r²SCAN optical spectrum in VASP, 4 runs (99 to 102 atoms): 340 to 711 s each on 16 vCPUs (AMD EPYC, Intel Xeon).", "melt and quench on the learned potential PET-MAD-S 1.6 (with VASP's single points, to correct its pressure), 3 runs (96 to 99 atoms): 5,493 to 7,212 s each on 4 vCPUs (AMD EPYC).", "r²SCAN response to a field in VASP (again, by damped steps, as the Born charges had missed their sum rule), 3 runs (99 to 102 atoms): 1,076 to 2,211 s each on 16 vCPUs (AMD EPYC, Intel Xeon)."]}